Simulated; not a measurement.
{"formula": "Ni14IrZn", "space_group": "Amm2", "property": "electric field gradients and quadrupole couplings", "method": {"name": "r²SCAN", "program": "our DFT code", "known_error": "These runs use our DFT code's usual PAW data, as the ground state did."}, "notes": ["The gradients are for atoms at rest. Vzz is the tensor's principal value of largest size. A coupling is the size of eQVzz/h, for the isotope's tabulated quadrupole moment Q (Stone, IAEA, INDC(NDS)-0833, 2021). A site's number counts its element's sites in the structure's order.", "Spin–orbit coupling is left out, which can move the gradients at and beside Ir. In our tests it moved some heavy elements' by next to nothing, and Bi's in Bi₂Se₃ by over half.", "The gradients are those of the magnetic state, whose order, uneven filling of the orbitals or slight distortion can give a site a gradient or an asymmetry that the structure's symmetry forbids. Where it makes a site's atoms differ, the largest is given. An NQR line leaves out the hyperfine field of that order, which would split it.", "The remaining notes are on the crystal's structure and ground state.", "r²SCAN can give a metal moments that are too large, or that the real one lacks, and can choose the wrong order."], "caution": "Some of these results are doubtful; see the notes after them.", "structure": {"cell": {"a": 8.141, "b": 4.991, "c": 8.643}, "sites": [["Ni", "2a", 0, 0, 0], ["Ni", "2a", 0, 0, 0.5005], ["Ni", "4c", 0.2461, 0, 0.1667], ["Ni", "4c", 0.2468, 0, 0.6659], ["Ni", "4d", 0, 0.2511, 0.2492], ["Ni", "4e", 0.5, 0.2487, 0.5829], ["Ni", "8f", 0.2447, 0.251, 0.9178], ["Ir", "2b", 0.5, 0, 0.8326], ["Zn", "2b", 0.5, 0, 0.333]], "relaxed_in": "r²SCAN", "starting_structure": "a calculated one from the Alexandria database"}, "values": {"sites": {"Ni1": {"Vzz_1e21_V_per_m2": 1.92, "asymmetry": 0.04, "isotope": "61Ni", "quadrupole_coupling_size_MHz": 7.52, "highest_NQR_line_MHz": 3.76}, "Ni2": {"Vzz_1e21_V_per_m2": -1.85, "asymmetry": 0.24, "isotope": "61Ni", "quadrupole_coupling_size_MHz": 7.27, "highest_NQR_line_MHz": 3.67}, "Ni3": {"Vzz_1e21_V_per_m2": -2.11, "asymmetry": 0.84, "isotope": "61Ni", "quadrupole_coupling_size_MHz": 8.28, "highest_NQR_line_MHz": 4.6}, "Ni4": {"Vzz_1e21_V_per_m2": -1.65, "asymmetry": 0.65, "isotope": "61Ni", "quadrupole_coupling_size_MHz": 6.45, "highest_NQR_line_MHz": 3.44}, "Ni5": {"Vzz_1e21_V_per_m2": 0.36, "asymmetry": 0.53, "isotope": "61Ni", "quadrupole_coupling_size_MHz": 1.42, "highest_NQR_line_MHz": 0.743}, "Ni6": {"Vzz_1e21_V_per_m2": -1.88, "asymmetry": 0.1, "isotope": "61Ni", "quadrupole_coupling_size_MHz": 7.38, "highest_NQR_line_MHz": 3.7}, "Ni7": {"Vzz_1e21_V_per_m2": -1.9, "asymmetry": 0.13, "isotope": "61Ni", "quadrupole_coupling_size_MHz": 7.45, "highest_NQR_line_MHz": 3.74}, "Ir": {"Vzz_1e21_V_per_m2": -2.52, "asymmetry": 1.0, "isotope": "191Ir", "quadrupole_coupling_size_MHz": 49.7, "highest_NQR_line_MHz": 28.7}, "Zn": {"Vzz_1e21_V_per_m2": -3.81, "asymmetry": 0.06, "isotope": "67Zn", "quadrupole_coupling_size_MHz": 11.2, "highest_NQR_line_MHz": 3.37}}}, "ground_state": {"method": "r²SCAN", "program": "our DFT code", "energy_above_hull_meV_per_atom": 34, "magnetic_order": "ferromagnetic"}, "notes_on_the_results": {"notes": ["At Ir, a coarser mesh of k-points changes the gradient by 8%.", "By Löwdin's projections in our DFT code, Ir's d orbitals hold 8.22 electrons, and dxy + dx²−y² − (dxz + dyz)/2 − dz² is −0.12, with z along the axis of Vzz. These counts move charge from anions to cations, so they compare only between sites with like neighbours, and to about 0.03 electron. A positive imbalance makes Vzz more positive, but uneven p orbitals, which aren't counted, often outweigh it.", "The gradient at Ir is less sure than the known error says.", "The gradient at Ni1, Ni2, Ni3, Ni4, Ni5, Ni6 and Ni7 is less sure than the known error says. In our repeats of gradients over 0.3 × 10²¹ V/m² that passed our other checks, our DFT code's and VASP's sizes differed by over a quarter at 17 of 48 sites of Ni, against 4% of the sites of most other elements.", "At Ni1, Ni2, Ni3, Ni4, Ni5, Ni6, Ni7 and Zn, a coarser mesh of k-points may change the gradient by up to a quarter, or by 0.04 × 10²¹ V/m² where it is small.", "Where the asymmetry is near 1, Vzz's sign and axis say little."]}, "run_times": {"this_property": ["Our DFT code, r²SCAN single point with electric field gradients (16 atoms, 1,024 k-points, spin-polarised): 6.2 min on 16 vCPUs (Intel Xeon).", "Our DFT code, r²SCAN single point with electric field gradients on a coarser k-mesh as a check (16 atoms, 480 k-points, spin-polarised): 4.5 min on 16 vCPUs (Intel Xeon).", "Our DFT code, r²SCAN single point (16 atoms, 1,200 k-points, spin-polarised): 5.5 min on 16 vCPUs (AMD EPYC).", "Together these used 4.3 vCPU-hours."]}}